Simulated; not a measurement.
{"formula": "Dy2Ni3B6", "space_group": "Cmmm", "property": "relaxed structure and formation energy", "method": {"name": "r²SCAN", "program": "our DFT code", "known_error": "On magnetic metals in our tests, it missed measured formation enthalpies by 0.08 eV per atom and volumes by 2% on average. Its competing phases and elements may have used one too. Put on one zero, their energies agreed within 0.13 meV per atom in nine of ten, but about one magnetic run in fifty ended in another state."}, "notes": ["A learned potential took the relaxation's first steps, and DFT finished it. No distortion of lower symmetry was looked for, except any that an order of spins or orbitals brings, so the crystal may be unstable against one.", "The hull is built from a list of measured and predicted phases of these elements, in the same method. Most of those were relaxed by a learned potential and then loosely by DFT, which in a few left the potential's cell as it was.", "The states at the Fermi level are averaged over about 0.1 eV.", "A label such as Ni1 counts that element's sites, in the structure's order.", "Our list of phases has no other structure of this formula, so none was compared.", "Dy is calculated as trivalent, with its 4f electrons held in the core, so their moment and levels are left out. Its PAW file is pslibrary's, regenerated with an added f projector that was set by agreement with VASP.", "Holding 4f in the core leaves false steps in formation energy from one lanthanide to the next. The energy above the hull mostly cancels these steps. A frozen 4f shell overstates the lanthanides' contraction. In our r²SCAN tests against measured cells, insulators' volumes were typically 2% too large with Pr or Nd and 1 to 2% too small with Dy to Tm, against 0.5% too large with Y, La or Lu."], "caution": "Some of these results are doubtful; see the notes after them.", "structure": {"cell": {"a": 7.694, "b": 8.627, "c": 3.455}, "sites": [["Dy", "4i", 0, 0.2249, 0], ["Ni", "2c", 0.5, 0, 0.5], ["Ni", "4g", 0.2736, 0, 0], ["B", "4h", 0.1133, 0, 0.5], ["B", "8q", 0.2344, 0.3508, 0.5]], "relaxed_in": "r²SCAN", "before_relaxation": {"source": "a calculated one from the Materials Project", "space_group": "Cmmm", "cell": {"a": 7.68, "b": 8.643, "c": 3.472}, "sites": [["Dy", "4i", 0, 0.2234, 0], ["Ni", "2c", 0.5, 0, 0.5], ["Ni", "4g", 0.274, 0, 0], ["B", "4h", 0.1135, 0, 0.5], ["B", "8q", 0.2348, 0.35, 0.5]]}}, "values": {"formation_energy_eV_per_atom": -0.626, "energy_above_hull_meV_per_atom": 4, "band_gap_eV": 0.0, "states_at_fermi_level_per_eV_per_atom": 0.32, "unenhanced_sommerfeld_coefficient_mJ_per_K2_per_mol_of_atoms": 0.75, "density_g_per_cm3": 8.2, "volume_Å3_per_atom": 10.42, "magnetic_order_without_4f_moments": "ferromagnetic", "kind_of_order_is_decided_in_this_method": false, "net_moment_without_4f_moments_μB_per_formula_unit": 0.55, "dimensions_of_bonding": 3, "is_polar": false, "nearest_neighbours_Å": {"B–B": 1.74, "Ni–B": 2.12, "Dy–B": 2.72}, "neighbours": {"Dy": "12 B (4 at 2.72, 4 at 2.74 and 4 at 2.75 Å), 6 Ni (2 at 2.86 and 4 at 2.94 Å) and 2 Dy at 3.46 Å", "Ni1": "4 B at 2.22 Å, 4 Ni at 2.45 Å and 4 Dy at 2.94 Å [2 more B at 2.98 Å]", "Ni2": "6 B (2 at 2.12 and 4 at 2.16 Å), 2 Ni at 2.45 Å and 4 Dy (2 at 2.86 and 2 at 2.94 Å)", "B1": "3 B at 1.74 Å, 2 Ni at 2.12 Å and 4 Dy at 2.74 Å", "B2": "2 B at 1.74 and 1.76 Å (130° apart), 3 Ni (2 at 2.16 and 1 at 2.22 Å) and 4 Dy (2 at 2.72 and 2 at 2.75 Å)"}, "lowest_mixture_of_other_formulas": [{"formula": "DyNiB4", "space_group": "I4/mmm", "share_of_atoms": 0.545, "formation_energy_eV_per_atom": -0.647, "structure_is_from": "the Materials Project"}, {"formula": "DyNi2B2", "space_group": "C2/c", "share_of_atoms": 0.455, "formation_energy_eV_per_atom": -0.61, "structure_is_from": "the Materials Project"}], "energy_above_that_mixture_meV_per_atom": 4}, "notes_on_the_results": {"notes": ["The formation energy is relative to hcp Dy (taken without spin, though weak 5d moments would lower it by about 20 meV per atom), ferromagnetic fcc Ni and α-rhombohedral B.", "The relaxed crystal is itself among the listed phases, one from the Materials Project, and the Materials Project or the COD lists a sample in its space group.", "The magnetic order is undecided, since the lowest states are too close to rank with confidence. DFT often gives a metal weak moments, outside its 4f shells, that the real one lacks, so this one's may not be real."]}, "run_times": {"relaxation_and_ground_state": ["The learned potential PET-OMat, first guess at the structure, which DFT may not use (11 atoms): 7 s on 4 vCPUs (AMD EPYC).", "Our DFT code, r²SCAN single point, 8 runs (11 atoms): from 9 s (72 k-points, spin-polarised) to 18 s (784 k-points) on 4 vCPUs (AMD EPYC), summing to 95 s.", "Our DFT code, r²SCAN single point, 11 runs (spin-polarised): from 11 s (22 atoms, 144 k-points, light settings) to 46 s (44 atoms, 72 k-points, light settings) on 16 vCPUs (AMD EPYC), summing to 3.5 min.", "Our DFT code, r²SCAN relaxation, 3 runs (11 atoms): from 10 s (350 k-points, 5 steps) to 22 s (784 k-points, spin-polarised, 4 steps) on 16 vCPUs (AMD EPYC), summing to 48 s.", "Our DFT code, r²SCAN single point with band energies (11 atoms, 840 k-points, bands at 322 k-points, spin-polarised): 22 s on 16 vCPUs (AMD EPYC).", "Together these used 82 vCPU-minutes."]}}